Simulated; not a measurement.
{"formula": "Cs4RbCa3Br12", "space_group": "Im-3m", "property": "plasma frequency and Fermi velocity", "method": {"name": "r²SCAN+rVV10", "program": "The DFT code and BoltzTraP2 26.3.1", "known_error": "In our tests on 28 metals, its plasma frequencies missed the measured ones by 13% in the median and were mostly too high, most of all in the magnets Fe and FeSn, at 1.7 and 2.6 times the measured."}, "notes": ["BoltzTraP2 interpolated the bands from 35 irreducible k-points. The sums over the Fermi surface are at 300 K, without spin–orbit coupling. The plasma frequency is Drude's, unscreened. All electrons are taken to have one mean free path λ, which isn't calculated. Correlations that make electrons heavier are left out."], "caution": "The crystal's structure or ground state is in some doubt; see the notes after the results.", "structure": {"cell": {"a": 11.621}, "sites": [["Cs", "8c", 0.25, 0.25, 0.25], ["Rb", "2a", 0, 0, 0], ["Ca", "6b", 0, 0.5, 0.5], ["Br", "12d", 0.25, 0, 0.5], ["Br", "12e", 0.2653, 0, 0]], "relaxed_in": "r²SCAN+rVV10", "starting_structure": "a calculated one from the Alexandria database"}, "values": {"plasma_frequency_eV": 0.85, "rms_fermi_velocity_1e5_m_per_s": 1.07, "resistivity_times_mean_free_path_1e-16_ohm_m2": 77.2}, "ground_state": {"method": "r²SCAN+rVV10", "program": "dft", "energy_above_hull_meV_per_atom": 97, "magnetic_order": "none"}, "notes_on_the_results": {"notes": ["On their own k-mesh, these sums have 0.94 states per eV and atom at the Fermi level.", "The remaining notes are on the crystal's structure and ground state.", "The ground state's Fermi level lies less than 0.1 eV below a gap of about 5.0 eV, with 1 hole between them for every 20 atoms. A functional without exact exchange, or a high symmetry, can spread out a carrier that the real crystal traps.", "In our runs, under 1% of the halogen-rich crystals that began from a measured structure were metals without moments. So the real crystal may distort, split its valences or take moments, and have a gap, though HSE06 seldom opened one in such a metal's own structure."]}, "run_times": {"this_property": ["r²SCAN+rVV10 single point with band energies, 5 runs (20 atoms, 4×4×4 k-mesh): from 14 s (bands at 20 k-points) to 70 s (bands at 320 k-points) on 16 vCPUs, summing to 3.1 min.", "BoltzTraP2, band interpolation and Boltzmann transport, 3 runs (20 atoms, 12 bands): from 2 s (35 irreducible k-points) to 3 s (20 irreducible k-points) on 4 vCPUs (AMD EPYC), summing to 8 s.", "Together these used 50 vCPU-minutes."]}}